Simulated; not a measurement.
{"formula": "MgZrPdCu", "space_group": "F-43m", "property": "optical response and colour of a metal", "method": {"name": "r²SCAN", "program": "dft", "known_error": "In our tests on 21 metals, its reflectance near 633 nm missed the measured one by 4 percentage points in the median, but by 19 to 28 in copper, TiN and AuAl₂, and in an earlier test by 38 in VN."}, "notes": ["The spectrum is that of independent particles, without local fields or spin–orbit coupling. The free electrons' damping isn't calculated, but taken as 0.1 eV. The transitions between bands are smeared by 0.1 eV, and their lifetimes, which would smooth peaks and dips, are left out.", "A reflectance is a flat surface's at normal incidence, and the colour is that of its mirror reflection in daylight. They and ε are means over polarisations. The film is free-standing and has that mean ε, and the sunlight is AM1.5G. The sphere is far smaller than the wavelength, and a value for a range is a mean over photon energy. The dip is the lowest clear local minimum from 390 to 750 nm, and its place is only rough.", "r²SCAN puts the filled d bands of Cu too high, so any transitions from them begin too low, in a true metal by some tenths of an eV.", "The lowest plasmon is taken as the first energy at which ε₁ rises through zero with an ε₂ under 2, or under 5 if that zero is sharp. The strongest peak of energy loss can lie far higher. Over 8 eV ε₁ often grazes zero, so the plasmon can be many eV wide, and another zero could have counted. Its energy hasn't been tested against measurement."], "structure": {"cell": {"a": 6.448}, "sites": [["Mg", "4a", 0, 0, 0], ["Zr", "4b", 0.5, 0.5, 0.5], ["Pd", "4c", 0.25, 0.25, 0.25], ["Cu", "4d", 0.75, 0.75, 0.75]], "relaxed_in": "r²SCAN", "starting_structure": "a calculated one from the Alexandria database"}, "values": {"unscreened_plasma_energy_of_free_electrons_eV": 4.95, "lowest_plasmon_eV": 12.93, "interband_onset_eV": null, "reflectance_percent": {"450 nm": 42, "550 nm": 43, "633 nm": 46, "650 nm": 46}, "permittivity_at_633_nm": {"ε1": -0.45, "ε2": 12}, "dip_in_reflectance": {"wavelength_nm": 410, "reflectance_percent": 37}, "interband_ε2": {"0.5 eV": 78, "0.75 eV": 36, "1 eV": 20, "1.25 eV": 14, "1.5 eV": 12, "2 eV": 12, "3 eV": 9.1, "5 eV": 9.8}, "plasmonic_quality_−ε1/ε2_at_633_nm": 0.04, "colour_CIELAB": {"L*": 72, "a*": 1, "b*": 3, "C*": 3}, "sunlight_absorbed_by_an_opaque_piece_percent": 41, "daylight_through_a_10_nm_film_percent": 37, "absorption_of_a_small_sphere_in_water_um2_per_um3": {"400 to 700 nm": 21, "700 to 1350 nm": 8.5}, "mean_interband_ε2_from_800_to_2500_nm": 27}, "ground_state": {"method": "r²SCAN", "program": "dft", "energy_above_hull_meV_per_atom": 23, "magnetic_order": "none"}, "notes_on_the_results": {"notes": ["The mean ε₁ first rises through zero at 2.16 eV, but with an ε₂ of 11 that is too damped to count as a plasmon. The lowest zero that is sharp, or has little loss, is the plasmon at 12.93 eV.", "Up to 8 eV, the mean ε₂ of the transitions between bands has a local peak of 13 at 3.3 eV. It is already over 1 at 0.3 eV, the lowest energy that is looked at, so no onset is given. A clear window, in which it stays under 1 just above the plasmon, is looked for only where the plasmon lies under 5 eV.", "Between 0.5 and 5 eV, a small sphere of it in water absorbs with its most prominent peak at 2.92 eV, where its cross-section for each volume is 27 μm² per μm³ and ε is 1.0 + 9.3i. By 5 eV that cross-section has risen further, to 50. The sphere's plasmon needs ε₁ near −3.5 and a small ε₂."]}, "run_times": {"this_property": ["r²SCAN single point with independent-particle optics (4 atoms, 1,024 k-points, 62 bands, k·p interpolation between the k-points): 45 s on 4 vCPUs (Intel Xeon)."]}}